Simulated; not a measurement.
{"formula": "Cs3AgCo2Cl8", "space_group": "P-3m1", "property": "magnetic ground state among collinear orders", "method": {"name": "r²SCAN+U+rVV10 (U = 2.3 eV on Co)", "program": "dft", "known_error": "On oxides and halides with a U in our tests, it told rightly whether a magnet has a net moment or is an antiferromagnet in 158 of 184, missed measured ordered moments by 0.3 μB on average, and gave an order to 10 of 11 that really have none. Its competing phases and elements may have used any of our builds. Put on one zero, their energies agreed within 0.13 meV per atom in nine of ten, but about one magnetic run in fifty ended in another state."}, "notes": ["The moments are spins alone, and a site's is that within a sphere whose radius is about 0.4 of its atom's shortest bond.", "A label such as Cl1 counts that element's sites, in the structure's order.", "In our tests on five chlorides and bromides, the gap in r²SCAN with a U was up to 1.5 eV too narrow."], "caution": "Some of these results are doubtful; see the notes after them.", "values": {"magnetic_order": "antiferromagnetic", "kind_of_order_is_decided_in_this_method": true, "net_moment_μB_per_formula_unit": 0.0, "site_moments_μB": {"Co": [2.55, -2.55], "Cl1": [0.05, -0.05], "Cl2": [0.04, -0.04]}, "list_of_orders": [{"order": "the ground state's order (spins opposed in 2/3 of the Co–Co pairs at 5.81 Å and 2/3 at 6.80 Å)", "energy_meV_per_magnetic_atom": -4.5}, {"order": "spins opposed in 1/3 of the Co–Co pairs at 5.81 Å and 2/3 at 6.80 Å", "energy_meV_per_magnetic_atom": -4.4}, {"order": "spins opposed in 2/3 of the Co–Co pairs at 5.81 Å and 1/3 at 6.80 Å", "energy_meV_per_magnetic_atom": -3.5}, {"order": "spins opposed in 1/3 of the Co–Co pairs at 5.81 Å and 1/3 at 6.80 Å", "energy_meV_per_magnetic_atom": -3.5}, {"order": "spins opposed in all of the Co–Co pairs at 5.81 Å and all at 6.80 Å", "energy_meV_per_magnetic_atom": -2.2}, {"order": "parallel spins", "energy_meV_per_magnetic_atom": 0}]}, "structure": {"cell": {"a": 7.184, "c": 9.451}, "sites": [["Cs", "1a", 0, 0, 0], ["Cs", "2d", "1/3", "2/3", 0.37], ["Ag", "1b", 0, 0, 0.5], ["Co", "2d", "1/3", "2/3", 0.7848], ["Cl", "2d", "1/3", "2/3", 1.0201], ["Cl", "6i", 0.1656, 0.8344, 0.6864]], "relaxed_in": "r²SCAN+U+rVV10 (U = 2.3 eV on Co)", "starting_structure": "a calculated one from the Alexandria database"}, "ground_state": {"method": "r²SCAN+U+rVV10", "program": "dft", "energy_above_hull_meV_per_atom": 27}, "notes_on_the_results": {"notes": ["By their coarse meshes of k-points, the list's energies can be several meV off.", "Spins are opposed in 2/3 of the Co–Co pairs at 5.81 Å and in 2/3 at 6.80 Å. The spins form alternating (110) layers, 3.6 Å apart.", "This is the lowest state found from nine collinear starts. The list's distances and energies, per Co, are from rougher runs with fewer k-points, on the structure relaxed from parallel spins. With the full k-points, and relaxed only where that promised a gain, this state lies 4.5 meV per Co below parallel spins. Relaxing this order promised next to no gain, so its structure is the one to which the parallel start relaxed. The list leaves out further states, from −2.1 up.", "The electrons with a U may settle in several states, and this is the lowest that a search found in this cell."]}}